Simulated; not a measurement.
{"formula": "Rb2SnBrCl5", "space_group": "I4mm", "property": "relaxed structure and formation energy", "method": {"name": "r²SCAN+rVV10", "program": "dft"}, "notes": ["A learned potential took the relaxation's first steps, and DFT finished it. No distortion of lower symmetry was looked for, except any that an order of spins or orbitals brings, so the crystal may be unstable against one.", "The values with spin–orbit coupling rest on a further run, with no atom moved. All the others leave it out.", "The hull is built from a list of measured and predicted phases of these elements, in the same method. Most of those were relaxed by a learned potential and then loosely by DFT, which in a few left the potential's cell as it was.", "A label such as Cl1 counts that element's sites, in the structure's order.", "The formation energy is relative to bcc Rb, grey Sn, solid Br₂ and Cl₂ molecules.", "Our list of phases has no other structure of this formula, so none was compared.", "The gap of a halide in r²SCAN+rVV10 is typically 25 to 35% too narrow, by our tests."], "values": {"formation_energy_eV_per_atom": -1.758, "energy_above_hull_meV_per_atom": 4, "cohesive_energy_eV_per_atom": 3.22, "band_gap_eV": 2.51, "gap_is_direct": true, "least_direct_gap_eV": 2.51, "density_g_per_cm3": 3.5, "volume_Å3_per_atom": 28.86, "magnetic_order": "none", "formation_energy_with_spin_orbit_eV_per_atom": -1.755, "band_gap_with_spin_orbit_eV": 2.42, "least_direct_gap_with_spin_orbit_eV": 2.42, "dimensions_of_bonding": 3, "is_polar": true, "nearest_neighbours_Å": {"Sn–Cl": 2.44, "Sn–Br": 2.59, "Rb–Br": 3.58}, "neighbours": {"Rb": "2 Br at 3.58 Å and 10 Cl at 3.58 Å [RbBr₂Cl₁₀ cuboctahedron]", "Sn": "5 Cl (1 at 2.44 and 4 at 2.45 Å) and 1 Br at 2.59 Å [SnCl₅Br octahedron]", "Br": "1 Sn at 2.59 Å and 4 Rb at 3.58 Å", "Cl1": "1 Sn at 2.44 Å and 4 Rb at 3.58 Å", "Cl2": "1 Sn at 2.45 Å and 4 Rb at 3.58 Å"}, "lowest_mixture_of_other_formulas": [{"formula": "Rb2SnCl6", "space_group": "Fm-3m", "share_of_atoms": 0.833, "formation_energy_eV_per_atom": -1.834, "structure_is_from": "the Materials Project"}, {"formula": "Rb2SnBr6", "space_group": "Fm-3m", "share_of_atoms": 0.167, "formation_energy_eV_per_atom": -1.399, "structure_is_from": "the Materials Project"}], "energy_above_that_mixture_meV_per_atom": 4}, "structure": {"cell": {"a": 7.16, "c": 10.134}, "sites": [["Rb", "4b", 0, 0.5, 0], ["Sn", "2a", 0, 0, 0.2499], ["Br", "2a", 0, 0, 0.5057], ["Cl", "2a", 0, 0, 0.0087], ["Cl", "8c", 0.2417, 0.2417, 0.2503]], "relaxed_in": "r²SCAN+rVV10", "before_relaxation": {"source": "a calculated one from the Alexandria database", "space_group": "I4mm", "cell": {"a": 7.451, "c": 10.495}, "sites": [["Rb", "4b", 0, 0.5, 0], ["Sn", "2a", 0, 0, 0.2495], ["Br", "2a", 0, 0, 0.5004], ["Cl", "2a", 0, 0, 0.0142], ["Cl", "8c", 0.2351, 0.2351, 0.2499]]}}, "notes_on_the_results": {"notes": ["No moments survive from a start with parallel spins.", "The band gap is direct, at Γ."], "on_the_method": {"known_error": "On compounds with a large volume per atom in our tests, it missed measured formation enthalpies by 0.06 eV per atom and volumes by 1.7% on average. Its competing phases and elements may have used any of our builds. Put on one zero, their energies agreed within 0.13 meV per atom in nine of ten, but about one magnetic run in fifty ended in another state."}}, "run_times": {"relaxation_and_ground_state": ["The learned potential PET-MAD, first guess at the structure, which DFT may not use (9 atoms): 11 s on 4 vCPUs (Intel Xeon).", "r²SCAN+rVV10 single point, 3 runs (9 atoms): from 6 s (3×3×3 k-mesh) to 14 s (75 k-points, spin-polarised) on 4 vCPUs, summing to 30 s.", "r²SCAN+rVV10 relaxation (9 atoms, 75 k-points, 5 steps): 12 s on 4 vCPUs (Intel Xeon).", "r²SCAN+rVV10 single point with band energies, 2 runs (9 atoms, 75 k-points): 10 s (bands at 3 k-points) and 21 s (bands at 42 k-points) on 4 vCPUs (Intel Xeon).", "r²SCAN+rVV10+SOC single point with band energies (9 atoms, 3×3×3 k-mesh, bands at 9 k-points): 7 s on 16 vCPUs (AMD EPYC).", "Together these used 7.5 vCPU-minutes."]}}